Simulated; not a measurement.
{"material": "amorphous SiO₂/largely crystalline HfO₂ with an oxide layer of Eu, at 3.6×10¹⁴ cations/cm²", "family": "thinner and thicker dipole layers between amorphous silica and largely crystalline hafnia", "design": {"dopant": "Eu", "codopant": null, "share": 50, "cations": 4}, "added_cations_1e14_per_cm2": {"Eu": 3.63}, "method": "Learned potentials made this structure. NEP89 quenched the two films, and PET-MAD relaxed them, and then, with every mass set to 25 u, melted the middle of the stack at 5000 K, held it at 3200 K for 4.5 ps, cooled it to 1400 K in 9 ps and then to 100 K, and relaxed it. r²SCAN in VASP at 420 eV (PAW, Γ point, dipole correction) then relaxed it for up to 12 steps, towards 0.12 eV/Å. Atoms tagged 0 stayed where the potentials put them, and those tagged 2 moved as one body. A threshold shift is the vacuum step of a blank, which is the same stack with a layer of HfO₂, less this stack's. The learned potential is poor for open 4f shells, so it melted Y in place of Eu, and only the DFT relaxation tells the two apart. There Eu is trivalent, with its 4f electrons held in the core, so their levels are left out of the gap. Our DFT code has no PAW file of Eu, Gd or Yb with 4f in the core, so VASP calculated these cells. The undoped ones are our DFT code's. The blank's layer has as many cations as this one. What HSE06 adds to the blank is taken from a blank with eight. No cell was tested for whether bonds still join the silica to the hafnia.", "check_against_measurements": "At this dose the method failed its check. With La, Al and Y, mean shifts from the blank were 0.165 V off, where predicting no shift gives 0.166, though the three came out in the measured order. From the stack with no layer, which wasn't the check's zero, they were 0.05 V off. The measured values were interpolated or scaled from other doses, and the other elements and quantities are unchecked at this one. No measured shift was compared for Eu.", "limits": "There is no silicon channel, gate metal or fixed charge, and the layer was put at the interface by hand. The potentials have no explicit long-range electrostatics. PET-MAD's energies favour large dipoles more than r²SCAN's do, so it probably exaggerates differences between layers. The slab's free faces can set its gap. The melt's height is fixed by an assumed volume for each oxide, which the added thickness mostly repeats.", "note": "This is one small glass. Its step scatters from glass to glass by 0.6 to 1.2 V, depending on the layer, so only the mean of many is a prediction. A state's shares are of its weight inside VASP's PAW spheres, and another division would give other shares.", "zero_of_the_shifts": "The blank only adds HfO₂ to HfO₂, which should shift nothing, yet its vacuum step lies 0.21 ± 0.05 V from that of the stack with no layer, for an unknown cause. So the zero of these shifts is unsure by about that much, and those from the blank were mostly more negative than the measured ones.", "threshold_shift_of_all_cells_V": {"mean": -0.26, "standard_error": 0.078, "cells": 127, "mean_from_the_stack_with_no_layer": -0.049}, "r2SCAN": {"vacuum_step_hafnia_less_silica_eV": -0.737, "slab_gap_eV": 4.455, "highest_filled_state_shares": {"O": 0.93, "Si": 0.0, "Hf": 0.05, "Eu": 0.02}, "lowest_empty_state_shares": {"O": 0.23, "Si": 0.05, "Hf": 0.39, "Eu": 0.33}, "threshold_shift_V": -0.725, "largest_force_left_eV_per_angstrom": 0.146, "dopants": {"Eu": {"effective_coordination_number": 4.85, "oxygen_bond_angstrom": 2.285, "share_of_its_oxygens_on_Si": 0.29, "share_of_its_oxygens_on_Hf": 0.71}}, "Si_O_Si_bridges": 44, "oxygens_on_one_Si": 8, "O_O_bonds": 0}, "structure_from_the_learned_potentials": {"cell_angstrom": [10.5, 10.5, 28.0], "elements": "O Si O Si O O Si Si O Si O Si O O O O Si O O O O Si Si O O O Si O O O O O Si O O O O Si O O O O Si O O Si Si Si O O O Si O O Si O O O O O O Si Si O O O O O Si Si Si Si O O O O O Hf O Hf O Hf O O O O Hf O O O Hf O O O Hf Hf O O O O O Hf O O O Hf O O O O O Hf Hf Hf Hf Hf Hf O O Hf O O O O Hf Hf O Hf O O Hf O Hf O O O O Hf Hf Hf O O O O O O O O Eu Eu O Eu O Eu", "tags": "1100011110000011101010000110011010101000100101000000110010011111111111001212111211112212122112111112212212221221121221222122121222221111221212111111111111", "positions_angstrom": [[0.25, 7.382, 16.231], [6.992, 2.455, 11.284], [5.775, 4.204, 5.596], [0.482, 7.724, 6.239], [7.397, 4.171, 7.606], [2.616, 3.817, 10.073], [5.574, 10.45, 10.828], [1.532, 7.113, 15.226], [6.606, 3.701, 12.321], [7.151, 4.893, 6.159], [1.87, 5.605, 8.474], [2.647, 4.184, 8.485], [4.549, 8.046, 6.497], [10.038, 4.964, 7.47], [7.033, 2.77, 9.714], [6.115, 5.784, 10.969], [5.914, 6.982, 9.931], [0.224, 9.252, 5.695], [7.361, 7.785, 9.926], [6.677, 8.81, 7.61], [5.69, 1.493, 11.492], [1.114, 0.074, 6.147], [10.056, 5.0, 5.839], [2.691, 8.866, 8.4], [0.391, 0.531, 7.515], [0.706, 4.776, 11.953], [2.255, 4.539, 11.495], [0.072, 7.45, 7.815], [1.223, 1.496, 5.366], [10.095, 6.015, 9.939], [0.591, 1.875, 12.189], [8.544, 4.627, 5.335], [3.356, 8.873, 9.948], [0.797, 4.043, 5.359], [2.806, 3.478, 12.595], [3.434, 2.932, 5.65], [6.764, 10.337, 9.698], [5.918, 7.465, 7.128], [4.088, 4.281, 7.749], [10.306, 6.548, 5.357], [1.394, 7.329, 13.556], [8.363, 1.619, 7.7], [0.286, 5.98, 8.495], [9.658, 3.487, 10.484], [2.669, 10.062, 6.201], [6.966, 5.36, 12.284], [9.507, 0.617, 8.323], [7.537, 9.067, 8.955], [5.611, 6.534, 8.42], [2.092, 7.518, 6.187], [8.942, 9.605, 8.428], [4.738, 3.371, 6.553], [8.387, 1.794, 11.878], [9.934, 1.027, 9.854], [7.131, 2.637, 8.09], [1.788, 3.089, 7.612], [8.576, 5.411, 12.02], [5.706, 2.26, 7.323], [6.842, 6.506, 6.191], [3.96, 7.377, 13.348], [2.396, 8.494, 11.24], [9.861, 2.004, 11.122], [2.62, 7.37, 12.453], [4.596, 7.856, 10.183], [2.87, 5.999, 11.575], [4.075, 10.331, 10.177], [5.899, 9.428, 11.98], [2.999, 1.238, 13.599], [1.825, 2.257, 13.261], [9.84, 4.961, 11.127], [1.808, 2.898, 5.975], [3.081, 8.616, 6.835], [5.441, 2.694, 18.54], [2.025, 8.955, 22.661], [0.153, 4.84, 17.051], [5.525, 8.953, 22.657], [5.263, 4.339, 14.927], [0.339, 6.445, 18.357], [9.054, 5.247, 19.04], [3.776, 2.556, 22.223], [2.074, 0.222, 19.017], [3.584, 1.725, 18.409], [1.705, 2.576, 18.098], [6.339, 0.997, 14.257], [3.778, 4.025, 20.832], [7.277, 4.024, 20.841], [5.529, 4.164, 17.007], [2.034, 6.512, 22.606], [4.152, 8.465, 18.122], [0.275, 4.028, 20.845], [7.275, 2.551, 22.228], [6.577, 6.276, 13.541], [4.512, 6.006, 16.77], [9.025, 6.511, 22.613], [3.674, 6.584, 18.551], [0.12, 1.285, 18.432], [3.782, 0.313, 16.964], [7.375, 5.323, 17.026], [2.107, 5.331, 18.948], [2.029, 3.704, 22.653], [7.279, 1.299, 20.642], [5.524, 9.53, 17.177], [3.784, 6.553, 20.647], [0.268, 1.302, 20.647], [2.639, 8.202, 15.732], [5.528, 5.142, 21.129], [0.273, 9.274, 20.848], [7.278, 6.552, 20.651], [7.241, 0.253, 16.895], [3.774, 9.273, 20.841], [9.023, 3.702, 22.661], [8.899, 3.903, 17.445], [1.706, 3.757, 16.31], [3.777, 7.804, 22.234], [2.267, 9.372, 17.342], [0.275, 7.807, 22.241], [9.025, 5.143, 21.137], [9.91, 2.284, 16.611], [5.527, 1.259, 22.593], [7.276, 7.804, 22.237], [3.774, 1.298, 20.642], [5.612, 0.127, 18.982], [7.278, 9.271, 20.843], [5.527, 6.509, 22.607], [4.923, 6.488, 14.811], [0.274, 2.555, 22.231], [3.664, 3.216, 16.776], [5.526, 10.387, 21.124], [0.277, 6.554, 20.656], [9.023, 8.954, 22.665], [2.024, 10.39, 21.13], [5.523, 3.701, 22.654], [7.443, 6.592, 18.587], [1.83, 7.794, 18.503], [8.958, 0.065, 18.926], [1.194, 2.882, 14.609], [2.024, 1.263, 22.598], [9.024, 10.391, 21.131], [7.176, 1.47, 18.546], [2.028, 5.144, 21.131], [2.153, 5.596, 15.45], [9.022, 1.26, 22.604], [5.521, 5.524, 18.984], [8.906, 2.605, 18.925], [0.461, 10.268, 17.071], [8.624, 9.822, 14.84], [9.248, 7.632, 18.507], [7.239, 2.835, 16.726], [8.255, 1.392, 15.221], [4.838, 2.414, 13.719], [5.614, 8.336, 15.413], [6.756, 9.316, 13.869], [6.944, 8.25, 17.72], [9.045, 9.148, 16.991]]}, "structure_after_r2SCAN": {"cell_angstrom": [10.5, 10.5, 28.0], "elements": "O Si O Si O O Si Si O Si O Si O O O O Si O O O O Si Si O O O Si O O O O O Si O O O O Si O O O O Si O O Si Si Si O O O Si O O Si O O O O O O Si Si O O O O O Si Si Si Si O O O O O Hf O Hf O Hf O O O O Hf O O O Hf O O O Hf Hf O O O O O Hf O O O Hf O O O O O Hf Hf Hf Hf Hf Hf O O Hf O O O O Hf Hf O Hf O O Hf O Hf O O O O Hf Hf Hf O O O O O O O O Eu Eu O Eu O Eu", "tags": "1100011110000011101010000110011010101000100101000000110010011111111111001212111211112212122112111112212212221221121221222122121222221111221212111111111111", "positions_angstrom": [[0.454, 7.046, 16.004], [6.969, 2.414, 11.28], [5.775, 4.204, 5.596], [0.482, 7.724, 6.239], [7.397, 4.171, 7.606], [2.58, 3.709, 10.03], [5.556, 10.446, 10.793], [1.71, 6.883, 14.977], [6.668, 3.672, 12.278], [7.151, 4.893, 6.159], [1.87, 5.605, 8.474], [2.647, 4.184, 8.485], [4.549, 8.046, 6.497], [10.038, 4.964, 7.47], [7.035, 2.736, 9.709], [6.133, 5.741, 10.916], [5.909, 6.974, 9.93], [0.224, 9.252, 5.695], [7.359, 7.786, 9.931], [6.677, 8.81, 7.61], [5.675, 1.456, 11.489], [1.114, 0.074, 6.147], [10.056, 5.0, 5.839], [2.691, 8.866, 8.4], [0.391, 0.531, 7.515], [0.716, 4.667, 11.955], [2.258, 4.426, 11.46], [0.072, 7.45, 7.815], [1.223, 1.496, 5.366], [10.122, 5.982, 9.947], [0.532, 1.818, 12.208], [8.544, 4.627, 5.335], [3.362, 8.877, 9.917], [0.797, 4.043, 5.359], [2.826, 3.351, 12.529], [3.434, 2.932, 5.65], [6.771, 10.346, 9.68], [5.918, 7.465, 7.128], [4.088, 4.281, 7.749], [10.306, 6.548, 5.357], [1.436, 7.183, 13.37], [8.363, 1.619, 7.7], [0.286, 5.98, 8.495], [9.627, 3.447, 10.483], [2.669, 10.062, 6.201], [6.987, 5.299, 12.229], [9.507, 0.617, 8.323], [7.537, 9.067, 8.955], [5.611, 6.534, 8.42], [2.092, 7.518, 6.187], [8.942, 9.605, 8.428], [4.738, 3.371, 6.553], [8.366, 1.727, 11.887], [9.93, 0.998, 9.854], [7.131, 2.637, 8.09], [1.788, 3.089, 7.612], [8.605, 5.399, 12.002], [5.706, 2.26, 7.323], [6.842, 6.506, 6.191], [4.033, 7.22, 13.109], [2.382, 8.456, 11.158], [9.831, 1.964, 11.12], [2.664, 7.271, 12.276], [4.583, 7.84, 10.144], [2.832, 5.902, 11.385], [4.078, 10.336, 10.102], [5.833, 9.364, 11.889], [2.971, 0.975, 13.365], [1.876, 2.106, 13.164], [9.863, 4.917, 11.125], [1.808, 2.898, 5.975], [3.081, 8.616, 6.835], [5.689, 2.448, 18.27], [2.292, 8.663, 22.351], [0.42, 4.523, 16.774], [5.792, 8.66, 22.346], [5.437, 4.242, 14.751], [0.563, 6.152, 18.083], [9.316, 4.956, 18.73], [4.043, 2.263, 21.913], [2.373, -0.059, 18.725], [3.899, 1.4, 18.126], [2.022, 2.287, 17.788], [6.375, 0.59, 14.178], [4.045, 3.733, 20.522], [7.544, 3.731, 20.531], [5.817, 3.968, 16.797], [2.301, 6.22, 22.295], [4.388, 8.241, 17.85], [0.542, 3.736, 20.534], [7.542, 2.258, 21.917], [6.596, 6.263, 13.447], [4.619, 5.698, 16.617], [9.292, 6.219, 22.302], [3.888, 6.391, 18.324], [0.372, 1.015, 18.119], [4.054, 0.044, 16.638], [7.642, 5.05, 16.746], [2.366, 5.038, 18.6], [2.296, 3.411, 22.342], [7.546, 1.006, 20.331], [5.792, 9.278, 16.892], [4.051, 6.261, 20.336], [0.535, 1.01, 20.336], [2.857, 7.931, 15.478], [5.795, 4.85, 20.819], [0.54, 8.981, 20.537], [7.545, 6.259, 20.34], [7.493, -0.02, 16.649], [4.041, 8.981, 20.53], [9.29, 3.41, 22.35], [9.151, 3.595, 17.138], [2.112, 3.614, 16.175], [4.044, 7.512, 21.923], [2.553, 9.122, 17.086], [0.542, 7.514, 21.93], [9.292, 4.851, 20.826], [10.029, 1.878, 16.383], [5.794, 0.967, 22.283], [7.543, 7.511, 21.927], [4.041, 1.006, 20.331], [5.829, -0.101, 18.685], [7.545, 8.978, 20.532], [5.794, 6.217, 22.296], [4.805, 6.271, 14.676], [0.541, 2.263, 21.921], [4.032, 2.808, 16.355], [5.793, 10.095, 20.814], [0.544, 6.262, 20.345], [9.29, 8.662, 22.355], [2.291, 10.098, 20.819], [5.79, 3.409, 22.343], [7.709, 6.317, 18.301], [2.064, 7.51, 18.2], [9.245, -0.19, 18.639], [1.429, 2.712, 14.6], [2.291, 0.971, 22.287], [9.291, 10.098, 20.82], [7.438, 1.215, 18.256], [2.296, 4.852, 20.82], [2.5, 5.418, 15.102], [9.289, 0.968, 22.294], [5.804, 5.253, 18.691], [9.148, 2.358, 18.657], [0.763, 9.993, 16.793], [8.785, 9.484, 14.504], [9.491, 7.342, 18.25], [7.445, 2.582, 16.451], [8.408, 1.093, 14.811], [4.815, 2.051, 13.988], [5.651, 8.052, 15.249], [6.904, 8.759, 13.599], [7.166, 7.954, 17.434], [9.305, 8.882, 16.689]]}, "run_times": ["melt and quench of 2 cells with the learned potential PET-MAD, 64 runs (154 atoms): 1,886 to 5,614 s each on 4 vCPUs (AMD EPYC, Intel Xeon).", "r²SCAN relaxation in VASP, 127 runs (154 atoms): 874 to 3,984 s each on 16 vCPUs (AMD EPYC, Intel Xeon).", "HSE06 single point in VASP, 4 runs (154 atoms): 1,485 to 1,872 s each on 16 vCPUs (AMD EPYC, Intel Xeon)."]}